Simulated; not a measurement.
{"formula": "RbNaFe2Br8", "space_group": "C2/m", "property": "refractive index and optical absorption", "method": {"name": "r²SCAN+U+rVV10 by independent particles, moved to HSE06's gap, without excitons, local fields, phonons or spin–orbit coupling", "program": "dft", "known_error": "We have no test on magnets, and in our tests on 54 other crystals with direct gaps over 1.2 eV, it missed the refractive index measured below the gap by 3% on average."}, "notes": ["In a magnet one shift for all transitions is crude, and those within an ion's own shell, which colour many such crystals, are missing.", "The onsets share the error of HSE06's gap. In our tests on 44 magnetic insulators of 3d metals, HSE06 missed the measured gap, mostly an edge of absorption, by 0.7 eV on average, and was usually too wide.", "The remaining notes are on the crystal's structure and ground state.", "In our tests on five chlorides and bromides, the gap in r²SCAN with a U was up to 1.5 eV too narrow.", "r²SCAN+U+rVV10 can choose the wrong magnetic order, or give one to a crystal that really has none."], "values": {"refractive_index_at_long_wavelengths": 1.82, "electronic_permittivity": 3.32, "refractive_index_at_589_nm": 1.92, "refractive_index_at_589_nm_by_polarisation": {"at 8° from a": 1.9, "at 3° from b": 1.91, "nearly perpendicular to the ab plane": 1.95}, "birefringence_at_long_wavelengths": 0.037, "birefringence_at_589_nm": 0.049, "abbe_number": 8.6, "onset_of_direct_absorption_at_1_per_μm_eV": 3.05, "onset_above_band_gap_eV": 0.07, "onset_of_direct_absorption_at_10_per_μm_eV": 3.26, "direct_absorption_at_589_nm_per_μm": 0, "efficiency_of_an_ideal_solar_cell_0.5_μm_thick_by_direct_absorption_percent": 3.9}, "structure": {"cell": {"a": 10.872, "b": 7.713, "c": 9.928, "beta": 99.39}, "sites": [["Rb", "2a", 0, 0, 0], ["Na", "2c", 0, 0, 0.5], ["Fe", "4i", 0.4051, 0, 0.7213], ["Br", "4i", 0.2673, 0, 0.5145], ["Br", "4i", 0.317, 0, 0.922], ["Br", "8j", 0.0363, 0.2538, 0.7249]], "relaxed_in": "r²SCAN+U+rVV10 (U = 2.5 eV on Fe)", "starting_structure": "a calculated one from the Alexandria database"}, "ground_state": {"method": "r²SCAN+U+rVV10", "program": "dft", "energy_above_hull_meV_per_atom": 34, "magnetic_order": "antiferromagnetic"}, "notes_on_the_results": {"notes": ["Every transition is moved up by 0.82 eV, which makes the least direct gap 3.05 eV, as in HSE06. The band gap in HSE06 is 2.99 eV, and without phonons nothing is absorbed between the two.", "The transition across r²SCAN+U+rVV10's least direct gap is weak: its Kane energy 2|p|²/m is 0.07 eV, as a mean over polarisations. The first transition at that point whose mean Kane energy is 1 eV or more lies 2.84 eV higher.", "The polarisations' onsets lie close together: their spread, from where one reaches 1 per μm to where all do, is 0.05 eV.", "Up to 10 eV, the mean ε₂, smoothed by 0.1 eV, has peaks of 3.9 at 3.5 eV, 1.8 at 5.4 eV and 3.1 at 6.4 eV.", "Sunlight (AM1.5G) offers 1.9 mA/cm² above the band gap of 2.99 eV, of which a film 500 nm thick on a mirror, with no reflection at its front, absorbs 1.6 by direct transitions. With only the radiative loss of a perfect absorber with that gap, a film's efficiency would be 3.9%."]}, "run_times": {"this_property": ["HSE06 single point with band energies (24 atoms, 12 k-points, bands at 7 k-points, spin-polarised): 2.0 min on 32 vCPUs (Intel Xeon).", "r²SCAN+U+rVV10 single point with independent-particle optics (24 atoms, 64 k-points, 266 bands, k·p interpolation between the k-points, spin-polarised): 3.0 min on 16 vCPUs (AMD EPYC).", "r²SCAN+U+rVV10 single point with independent-particle optics (24 atoms, 64 k-points, 1 k-point for the optics, 68 empty bands, spin-polarised): 4.6 min on 16 vCPUs (Intel Xeon).", "Together these used 3.1 vCPU-hours."]}}